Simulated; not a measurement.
{"formula": "Pb2V2O5(SeO3)2", "space_group": "P-1", "property": "relaxed structure and ground state", "method": {"name": "HSEsol", "program": "dft", "in_general": "The crystal is relaxed with density functional theory in a plane-wave PAW code, using HSEsol, a hybrid of PBEsol with a quarter of exact exchange at short range, with spin. DFT starts from a learned potential's guess (PET-MAD or PET-OMat) where that lies near the starting structure, and from the starting structure too where the guess goes far. A few collinear magnetic orders are tried wherever a moment survives, and the relaxation keeps the starting symmetry unless such an order lowers it. All this is at 0 K, for perfectly ordered crystals, without zero-point energy, spin–orbit coupling, a Hubbard U or long-range dispersion forces. Here r²SCAN relaxes each crystal first and searches its magnetic orders. HSEsol then relaxes it again on a coarser k-mesh, and its energy is corrected to the usual mesh by the change that r²SCAN shows between the two. In HSE06, where we tested it, that leaves an error of about 2 meV per atom in an insulator, and up to 20 in a metal. Where both functionals give a crystal no moments and a gap of over 0.15 eV, and r²SCAN shows that the coarser mesh displaces its structure, that is corrected in the same way.", "caveats": ["Spin–orbit coupling, which is left out, may narrow this gap. In our tests on 186 insulators with lead, pooled over methods from PBE and r²SCAN to hybrids and G₀W₀, it took 0.3 eV off the gap in the median, and up to 1.4.", "HSEsol keeps HSE06's screening length, which HSE06's authors chose partly by its agreement with 13 solids' measured band gaps, and this crystal may have been among them."]}, "structure": {"cell": {"a": 6.8, "b": 7.123, "c": 9.764, "alpha": 96.88, "beta": 93.47, "gamma": 95.82}, "sites": [["Pb", "2i", 0.1314, 0.4491, 0.2502], ["Pb", "2i", 0.175, 0.145, 0.8922], ["V", "2i", 0.3339, 0.9427, 0.247], ["V", "2i", 0.3428, 0.8387, 0.5499], ["Se", "2i", 0.3358, 0.66, 0.9515], ["Se", "2i", 0.3401, 0.4028, 0.5981], ["O", "2i", 0.1186, 0.7461, 0.9233], ["O", "2i", 0.1241, 0.7322, 0.5313], ["O", "2i", 0.1363, 0.7813, 0.2255], ["O", "2i", 0.23, 0.3953, 0.7455], ["O", "2i", 0.2571, 0.1188, 0.1767], ["O", "2i", 0.2695, 0.4699, 0.0357], ["O", "2i", 0.334, 0.023, 0.4331], ["O", "2i", 0.3677, 0.9733, 0.7079], ["O", "2i", 0.4495, 0.7018, 0.3715], ["O", "2i", 0.4513, 0.8183, 0.0887], ["O", "2i", 0.4618, 0.6294, 0.6241]], "relaxed_in": "HSEsol", "starting_structure": "a measured one from the Crystallography Open Database", "before_relaxation": {"space_group": "P-1", "cell": {"a": 6.832, "b": 7.181, "c": 9.857, "alpha": 96.03, "beta": 93.66, "gamma": 95.45}, "sites": [["Pb", "2i", 0.1366, 0.4492, 0.2531], ["Pb", "2i", 0.1778, 0.1435, 0.8967], ["V", "2i", 0.3343, 0.9421, 0.2479], ["V", "2i", 0.3427, 0.8411, 0.5517], ["Se", "2i", 0.3335, 0.6621, 0.953], ["Se", "2i", 0.3416, 0.403, 0.6021], ["O", "2i", 0.1173, 0.7511, 0.9223], ["O", "2i", 0.1202, 0.7345, 0.5298], ["O", "2i", 0.1332, 0.785, 0.2276], ["O", "2i", 0.2287, 0.3922, 0.7468], ["O", "2i", 0.2608, 0.1207, 0.175], ["O", "2i", 0.2685, 0.4733, 0.0389], ["O", "2i", 0.3345, 0.0283, 0.4327], ["O", "2i", 0.3615, 0.972, 0.7088], ["O", "2i", 0.4472, 0.7025, 0.3676], ["O", "2i", 0.451, 0.8193, 0.0872], ["O", "2i", 0.4632, 0.6279, 0.6275]]}}, "values": {"volume_Å3_per_atom": 13.7, "density_g_per_cm3": 6.06, "formation_energy_eV_per_atom": -1.617, "band_gap_eV": 3.72, "least_direct_gap_eV": 3.77, "magnetic_order": "none"}, "measured": ["Measured at an unlisted temperature: a = 6.832 Å, b = 7.181 Å, c = 9.857 Å, α = 96.03°, β = 93.66° and γ = 95.45° (Li et al., Inorganic Chemistry, 2010; COD 4315913). The relaxed volume is 2.4% smaller. In the measured cell, the relaxed fractional coordinates put every atom within 0.05 Å of its measured place."], "notes_on_the_results": {"notes": ["Relaxed Pb₂V₂O₅(SeO₃)₂: space group P-1, 34 atoms in the primitive cell, 13.70 Å³ per atom, 6.06 g/cm³", "Neighbours: Pb1 has 6 O at 2.36 to 2.80 Å [2 more O at 3.09 to 3.15 Å]. Pb2 has 8 O at 2.43 to 2.88 Å [1 more O at 3.31 Å]. V1 has 6 O (5 at 1.62 to 2.06 and 1 at 2.39 Å) [VO₆ octahedron, uneven bonds, angles 72 to 103°]. V2 has 6 O at 1.59 to 2.30 Å [VO₆ octahedron, uneven bonds, angles 76 to 107°]. Se1 and Se2 have 3 O at 1.67 to 1.74 Å [SeO₃ trigonal pyramid]. O1 has 1 Se at 1.68 Å and 3 Pb (1 at 2.51, 1 at 2.87 and 1 at 2.88 Å). O2 has 1 V at 1.59 Å. O3 has 1 V at 1.66 Å and 2 Pb at 2.40 and 2.48 Å. O4 has 1 Se at 1.67 Å and 2 Pb at 2.43 and 2.80 Å. O5 has 1 V at 1.62 Å and 2 Pb at 2.62 and 2.83 Å. O6 has 1 Se at 1.70 Å and 2 Pb at 2.36 and 2.56 Å. O7 has 3 V (2 at 1.84 and 1 at 2.30 Å, the nearest two 117° apart). O8 has 2 V at 1.71 and 2.06 Å (107° apart) and 1 Pb at 2.56 Å. O9 has 1 Se at 1.71 Å, 2 V at 2.10 and 2.39 Å and 1 Pb at 2.78 Å. O10 has 1 Se at 1.74 Å, 1 V at 1.94 Å (Se–O–V 129°) and 1 Pb at 2.52 Å. O11 has 1 Se at 1.72 Å and 1 V at 1.96 Å (Se–O–V 120°). The shortest V–V distance is 3.04 Å, Pb–V 3.61 Å and Pb–Pb 3.87 Å.", "Formation energy: −1.617 eV per atom, from fcc Pb (space group Fm-3m), bcc V (space group Im-3m, ferromagnetic in the lowest state that our search found in HSEsol, unlike the real metal), trigonal Se (space group P3_121) and O₂ molecules.", "Magnetism: no moments.", "r²SCAN had relaxed the crystal to 14.12 Å³ per atom.", "Band gap (HSEsol): 3.72 eV, indirect, from a point near k = (0.33, 0.1, −0.42) to a point near k = (−0.37, 0.37, 0.34). The least direct gap is 3.77 eV, at a point near k = (0.44, 0.3, −0.56). Spin–orbit coupling, which is left out, may narrow this gap. In our tests on 186 insulators with lead, pooled over methods from PBE and r²SCAN to hybrids and G₀W₀, it took 0.3 eV off the gap in the median, and up to 1.4. On this structure r²SCAN's gap is 2.73 eV, and its least direct gap is 2.78 eV. Here k is in the reciprocal axes of the conventional cell."]}, "run_times": {"this_calculation": ["The learned potential PET-OMat, first guess at the structure, which DFT may not use (34 atoms): 12 s on 4 vCPUs (AMD EPYC).", "r²SCAN single point, 3 runs (34 atoms): from 21 s (24 k-points, spin-polarised) to 67 s (96 k-points) on 16 vCPUs, summing to 1.9 min.", "r²SCAN single point (34 atoms, 12 k-points): 12 s on 4 vCPUs (AMD EPYC).", "r²SCAN relaxation (34 atoms, 24 k-points, 9 steps): 19 s on 16 vCPUs (AMD EPYC).", "HSEsol relaxation (34 atoms, 12 k-points, 12 steps): 20 min on 16 vCPUs (AMD EPYC).", "r²SCAN single point with band energies, 3 runs (34 atoms, 24 k-points): from 12 s (bands at 30 k-points) to 29 s (bands at 92 k-points) on 16 vCPUs (AMD EPYC), summing to 64 s.", "HSEsol single point with band energies (34 atoms, 24 k-points, bands at 3 k-points): 3.6 min on 32 vCPUs (AMD EPYC).", "Together these used 8.2 vCPU-hours."]}}